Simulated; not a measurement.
{"formula": "La2Rh12Sb7", "space_group": "P-3", "property": "electric field gradients and quadrupole couplings", "method": {"name": "r²SCAN", "program": "dft", "known_error": "In our tests on 74 crystals, 83 quadrupole couplings of various elements lay typically 10% from the measured ones, and within 25% four times in five, though small ones can be far off."}, "notes": ["The gradients are for atoms at rest. Vzz is the tensor's principal value of largest size. A coupling is the size of eQVzz/h, for the isotope's tabulated quadrupole moment Q (Stone, IAEA, INDC(NDS)-0833, 2021). A site's number counts its element's sites in the structure's order.", "Spin–orbit coupling is left out, which can move the gradients at and beside Sb. In our tests it moved some heavy elements' by next to nothing, and Bi's in Bi₂Se₃ by over half."], "caution": "Some of these results are doubtful; see the notes after them.", "structure": {"cell": {"a": 10.474, "c": 4.126}, "sites": [["La", "2d", "1/3", "2/3", 0.2549], ["Rh", "6g", 0.0625, 0.4413, 0.7493], ["Rh", "6g", 0.1205, 0.2637, 0.2571], ["Sb", "1a", 0, 0, 0], ["Sb", "6g", 0.11, 0.7094, 0.7536]], "relaxed_in": "r²SCAN", "starting_structure": "a calculated one from the Alexandria database"}, "values": {"sites": {"La": {"Vzz_1e21_V_per_m2": -0.73, "asymmetry": 0.0, "isotope": "139La", "quadrupole_coupling_size_MHz": 3.62, "highest_NQR_line_MHz": 0.775}, "Rh1": {"Vzz_1e21_V_per_m2": -3.38, "asymmetry": 0.3}, "Rh2": {"Vzz_1e21_V_per_m2": -2.34, "asymmetry": 0.58}, "Sb1": {"Vzz_1e21_V_per_m2": 25.1, "asymmetry": 0.0, "Vzz_axis": "along c", "isotope": "121Sb", "quadrupole_coupling_size_MHz": 330, "highest_NQR_line_MHz": 98.9}, "Sb2": {"Vzz_1e21_V_per_m2": -4.77, "asymmetry": 0.78, "Vzz_axis": "at 28° to its shortest bond (to Rh)", "isotope": "121Sb", "quadrupole_coupling_size_MHz": 62.7, "highest_NQR_line_MHz": 17.2}}}, "ground_state": {"method": "r²SCAN", "program": "dft", "energy_above_hull_meV_per_atom": 0, "magnetic_order": "none"}, "notes_on_the_results": {"notes": ["By Löwdin's projections, Sb1's p orbital along the axis of Vzz holds 0.97 electrons, and the two across it 1.11 each on average; Sb2's p orbital along the axis of Vzz holds 1.13 electrons, and the two across it 1.10 each on average. These counts move charge from anions to cations, so they compare only between sites with like neighbours, and to about 0.03 electron. In our tests an imbalance of under 0.2 electron followed the gradient poorly.", "At La, Rh1 and Rh2, a coarser mesh of k-points may change the gradient by up to a quarter, or by 0.04 × 10²¹ V/m² where it is small."]}, "run_times": {"this_property": ["r²SCAN single point with electric field gradients, 2 runs (21 atoms): 18 s (300 k-points) and 29 s (468 k-points) on 16 vCPUs (AMD EPYC).", "r²SCAN single point (21 atoms, 300 k-points): 31 s on 16 vCPUs (AMD EPYC).", "Together these used 21 vCPU-minutes."]}}